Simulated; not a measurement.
{"formula": "AgCdAlTe3", "space_group": "Cm", "property": "point defect", "of": {"defect": "Cd on Al's site"}, "method": {"name": "r²SCAN+rVV10 supercell at one k-point, searched from several starting structures in PBEsol, corrected for its size, and set against HSE06's band edges", "program": "VASP 6.6.1, with our DFT code for the band edges and the permittivity, and pydefect 0.10.1 for the correction"}, "notes": ["Charges from +1 to −1 were calculated, in a supercell of 48 atoms whose images lie 10.9 Å apart. There, at one mean-value k-point, away from Γ, VASP relaxed eight defect structures with PBEsol, and then, with r²SCAN+rVV10, the best at each charge that the defect held. A relaxation stops, often at its first step in the second functional, once it is predicted to gain under 4 meV more in the first or 8 meV in the second, and that gain is counted. One that runs out of steps may have up to 50 meV left. The size correction (after Kumagai and Oba) uses a static permittivity of 9.8 to 10.3 by axis.", "Only the nearest neighbours are listed, so longer bonds may be left out.", "The remaining notes are on the crystal's structure and ground state.", "r²SCAN+rVV10 puts Cu's and Ag's filled d levels too high, so such a compound's gap is typically 0.6 to 1.1 eV too narrow, and can close."], "caution": "Some of these results are doubtful; see the notes after them.", "structure": {"cell": {"a": 14.828, "b": 4.427, "c": 6.434, "beta": 115.74}, "sites": [["Ag", "2a", 0, 0, 0], ["Cd", "2a", 0.3283, 0, 0.3257], ["Al", "2a", 0.6595, 0, 0.6421], ["Te", "2a", 0.1602, 0, 0.8833], ["Te", "2a", 0.5014, 0, 0.2558], ["Te", "2a", 0.8242, 0, 0.5899]], "relaxed_in": "r²SCAN+rVV10", "starting_structure": "a calculated one, made by putting other elements into a structure from the Materials Project or the Crystallography Open Database and relaxing it with the learned potential PET-OMat"}, "values": {"host_band_gap_eV": 1.32, "stable_charges": [0, -1], "further_charges_may_be_stable": true, "transition_levels": [{"charges": "0/-1", "above_valence_band_eV": null, "below_conduction_band_eV": null}], "formation_energy_with_fermi_level_at_valence_band_top_eV": {"0": null, "-1": 0.51}, "formation_energy_with_fermi_level_in_mid_gap_eV": -0.16, "growth_for_these_energies": {"favours_the_defect": "most", "chemical_potentials_from_elements_at_0_K_eV": {"Cd": -1.03, "Al": -1.47}, "in_equilibrium_with": ["the phases into which the crystal would decompose, in its place", "elemental Te", "solid CdTe from the Materials Project", "solid AgAlTe₂ from the Materials Project", "solid Ag₂Te from the Materials Project"]}, "opposite_growth": {"chemical_potentials_from_elements_at_0_K_eV": {"Cd": -0.7, "Al": -0.92}, "in_equilibrium_with": ["the phases into which the crystal would decompose, in its place", "elemental Ag", "solid CdTe from the Materials Project", "solid AgAlTe₂ from the Materials Project", "solid CdAl₂Te₄ from the Materials Project"], "adds_to_formation_energy_eV": 0.21}}, "ground_state": {"method": "r²SCAN+rVV10", "program": "our DFT code", "energy_above_hull_meV_per_atom": 20, "magnetic_order": "none"}, "notes_on_the_results": {"notes": ["Aligned by the mean electrostatic potential, HSE06's valence-band top lies 0.30 eV below r²SCAN+rVV10's, and its conduction-band bottom 0.12 eV above r²SCAN+rVV10's, whose gap is 0.90 eV with the supercell's settings. These values leave out spin–orbit coupling, which narrows the ground state's gap by 0.07 eV. Unless it is said below, a deep level stays put while those edges move, so its depth changes by that edge's shift.", "The level (0/−1) isn't settled: at a charge of 0, the search for a trapped hole found only one that has at most a quarter of its orbital on any one atom, and whose depth this method can't give. It isn't known whether the defect can turn positive.", "At a charge of −1, it has 4 Te at 2.74 to 2.87 Å, where Al had 4 Te at 2.57 to 2.70 Å.", "These energies put the crystal 20 meV per atom above its competing phases of other formulas, which is within the functional's error, so it is taken as level with them, which narrows the chemical potentials' range or fixes them.", "These further numbers aren't settled. By r²SCAN+rVV10's own states, at +1, 0 and −1, (0/−1) lies 0.19 eV inside the valence band. A carrier in a wide orbital is counted from its band edge there, and moves with it from r²SCAN to HSE06. The energy of a hole in a wide orbital depends on the cell. At its one k-point, the perfect crystal's highest filled level lies 0.41 eV below the valence-band top. At a charge of 0 the search for a trapped hole found one that is bound by 0.11 eV, but only 23% of it lies on its leading atom. The distortion that traps the hole costs 0.09 eV, so that its light would peak at 1.13 eV.", "These numbers aren't settled, and are only for information. With the Fermi level at the valence-band top, the formation energy came out at 0.42 eV or less at a charge of 0. A bound isn't a run's energy, but that of the next charge with a weakly bound carrier added.", "With the Fermi level at the valence-band top, the formation energy is 1.21 eV at a charge of +1. By these runs that charge is never stable, and in a larger cell the defect may not keep it.", "With the Fermi level less than 0.82 eV below the conduction-band bottom its energy is below zero, so it would form until it had pushed the Fermi level back."], "on_the_method": {"known_error": "This sort of defect wasn't checked systematically, but donors' levels deeper than 0.1 eV were 0.4 eV from measured ones on average, and anion vacancies' 0.6 eV; formation energies were 0.5 eV off for Schottky and Frenkel pairs, nearly all in halides, and a like calculation of neutral oxygen vacancies was 0.8 eV off."}}, "run_times": {"this_property": ["Our DFT code, r²SCAN single point, 2 runs (6 atoms): 5 s (48 k-points) and 29 s (192 k-points) on 4 vCPUs.", "Our DFT code, r²SCAN single point with band energies (6 atoms, 135 k-points, bands at 164 k-points): 17 s on 16 vCPUs (Intel Xeon).", "Our DFT code, r²SCAN single point with band energies (6 atoms, 135 k-points, bands at 21 k-points): 22 s on 4 vCPUs (Intel Xeon Platinum 8488C).", "Our DFT code, HSE06 single point with band energies (6 atoms, 72 k-points, bands at 2 k-points): 77 s on 16 vCPUs (AMD EPYC).", "Our DFT code, HSE06 single point (6 atoms, 72 k-points): 59 s on 16 vCPUs (AMD EPYC).", "Our DFT code, r²SCAN single point with band energies (6 atoms, 135 k-points, bands at 4 k-points): 14 s on 4 vCPUs (AMD EPYC).", "Our DFT code, r²SCAN DFPT Γ-point phonons, permittivity and Born charges with their ground state (6 atoms, 135 k-points, further k-points of its own for the field's response): 66 s on 16 vCPUs (AMD EPYC).", "pydefect, finite-size charge corrections, 13 runs: 1 to 4 s each on 4 vCPUs (AMD EPYC), summing to 31 s.", "Its runs, timed or not, include those on the perfect crystal, and any on an element, but not those behind its hull of competing phases."]}}